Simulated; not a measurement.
{"subject": "Diffusion of O along the Σ11 (332)[1-10] symmetric tilt boundary of W (bcc)", "series": ["Solutes and the host's own atoms diffusing along the Σ11 (332)[1-10] symmetric tilt boundary of W (bcc), in which the moving element changes", "Diffusion of O along grain boundaries of W (bcc), in which the boundary changes", "Diffusion of O along the Σ11 (332)[1-10] symmetric tilt boundary of metals, in which the host changes"], "method": "Plane-wave PAW r²SCAN, at a cutoff of 540 eV, with no spin–orbit coupling, zero-point energy, tunnelling or entropy. The periodic cell has 152 sites and one defect, 10.4 Å from its images. Its size is fixed, as are the atoms at its second boundary, 13.1 Å away. The perfect crystal's cell has 128 sites, and meshes that are about as dense. A learned potential proposed the defect's forms and the hops between them, some of several atoms at once, within about 4.5 Å of the boundary. An optimiser of ours then relaxed on r²SCAN's forces the forms that might be lowest, and the forms and saddles of the lowest routes, aiming at 0.03 eV/Å, on 4 k-points and with a Gaussian smearing of 0.25 eV. Those runs had no spin. Hops in which atoms pass from site to site in a ring round the cell were left out. Each relaxed hop was traced from end to end, in steps that move no atom by more than about 1 Å, so a short one may have no points but its ends and its top. No frequencies were calculated. Each energy is a single point on 21 k-points, with a search for lower electronic states, extrapolated from a smearing of 0.15 eV. There the program solves a few k-points and interpolates to the rest, and the search's trials take a coarser mesh. The other methods are such single points on r²SCAN's deciding structures, on 21 k-points, scaled to their own volume of W: PBEsol (510 eV, lengths × 0.9952) and RPBE (510 eV, lengths × 1.0091). Lengths, charges and moments are r²SCAN's. A route is a chain of hops that carries O on without end, at least partly along the named direction, and its migration barrier is its highest point over that defect's lowest form. Each activation energy counts from the lowest state in its own cell, so where the boundary binds the mover it can have a higher one than the crystal and still carry more. An activation energy adds the cost of forming that defect from the lowest state of O in the same cell, with the host's atoms taken from or given to the perfect crystal. O was made to travel only as an interstitial.", "known_errors": "In random cases without a gap, a second search, twice as hard and on another potential, changed the easiest direction's value by 0.03 eV on average (2% of the mean value), and by over 0.1 eV in 4 of 32, and the other direction's by 0.02 eV on average (1% of the mean value), and by over 0.1 eV in 3 of 32. In tests, mostly of metals' grain boundaries, a new search in a cell of about twice the area changed the easiest direction's value by 0.15 eV on average (8% of the mean value), and by over 0.1 eV in 7 of 12, and the other direction's by 0.13 eV on average (6% of the mean value), and by over 0.1 eV in 3 of 11. One ordered boundary or interface at 0 K isn't a real one, which is more disordered and has many routes.", "lab_check": "This sort missed its lab check, of activation energies in metals. Differences between guests in one metal were off by 0.41 eV, or 148% of their measured size. Differences between metals' self-diffusion were off by 0.50 eV, or 54% of their measured size. Most guests' measurements are of the triple product, which includes segregation, and were compared with the route's top over the guest in the perfect crystal. The median of three of our higher-energy boundaries stood for a polycrystal. Each was taken in its easiest direction, though a real polycrystal needs the harder ones too.", "clean_boundary": {"method": "r²SCAN", "crystal": "bcc", "sigma": 11, "disorientation_deg": 50.48, "energy_J_m2": 2.578, "excess_volume_A": 0.26, "work_of_separation_J_m2": 5.22, "roomiest_hole_radius_A": 2.06, "roomiest_hole_radius_in_the_bulk_A": 1.77, "repeat_in_coincidence_cells": 1, "found_by": "A search of 6,143 trials on interatomic potentials, ranked by the learned PET-MAD, varied the grains' slide, the boundary's number of atoms and its repeat, at the crystal's composition. r²SCAN relaxed the lowest candidates, and this is the lowest of those that ended soundly, or the simplest that ties with it. Another form lies within 3% of its energy."}, "in_the_perfect_crystal": [{"defect": "O on a site", "searched": {"PET-MAD": {"starts": 5, "forms": 1}, "r²SCAN": {"forms": 1}}, "forms": [{"form": "A", "O": {"neighbours_A": {"W": [2.05, 2.21, 2.21, 2.21, 2.21]}, "next_atom_beyond_those_A": 3.44, "Voronoi_volume_A3": 13.7, "from_the_nearest_W_site_A": 1.29, "Bader_charge_e": -1.23}, "over_the_lowest_form_eV": {"r²SCAN": 0.0}}], "lowest_form_over_the_lowest_state_of_O_here_eV": {"r²SCAN": 0.28, "PBEsol": 0.25, "RPBE": 0.18}}, {"defect": "O as an interstitial", "searched": {"PET-MAD": {"starts": 22, "forms": 2, "paths": 61}, "r²SCAN": {"forms": 1, "paths": 6, "further_tops_looked_at": 6}}, "forms": [{"form": "A", "O": {"neighbours_A": {"W": [1.95, 1.95, 1.95, 1.96]}, "next_atom_beyond_those_A": 2.91, "Voronoi_volume_A3": 10.2, "Bader_charge_e": -1.31}, "over_the_lowest_form_eV": {"r²SCAN": 0.0}}], "lowest_form_over_the_lowest_state_of_O_here_eV": {"r²SCAN": 0.0, "PBEsol": 0.0, "RPBE": 0.0}, "main_hops": [{"hop": 1, "between_forms": ["A", "A"], "atoms_that_move_A": [["O", 1.12]], "O_at_the_top": {"neighbours_A": {"W": [1.92, 1.92, 2.01, 2.27, 2.28]}, "next_atom_beyond_those_A": 2.69, "Voronoi_volume_A3": 10.0, "Bader_charge_e": -1.32}, "top_over_its_two_ends_eV": {"r²SCAN": [0.17, 0.17]}, "top_over_the_lowest_form_eV": {"r²SCAN": 0.17}}], "lowest_route_in_any_direction": {"hops_in_a_repeat": 3, "repeat_A": 2.74, "highest_hop": 1, "migration_barrier_eV": {"r²SCAN": 0.17, "PBEsol": 0.2, "RPBE": 0.21}}}], "at_the_boundary": [{"defect": "O on a site", "searched": {"PET-MAD": {"starts": 22, "forms": 7}, "r²SCAN": {"forms": 1}}, "forms": [{"form": "A", "O": {"height_A": 0.65, "neighbours_A": {"W": [2.02, 2.02, 2.13, 2.14]}, "next_atom_beyond_those_A": 3.37, "Voronoi_volume_A3": 15.6, "from_the_nearest_W_site_A": 1.47, "Bader_charge_e": -1.22}, "over_the_lowest_form_eV": {"r²SCAN": 0.0}}], "lowest_form_over_the_lowest_state_of_O_here_eV": {"r²SCAN": 1.4, "PBEsol": 1.52, "RPBE": 1.24}}, {"defect": "O as an interstitial", "searched": {"PET-MAD": {"starts": 98, "forms": 39, "paths": 1134}, "r²SCAN": {"forms": 16, "paths": 17, "further_tops_looked_at": 66}}, "forms": [{"form": "A", "O": {"height_A": 0.66, "neighbours_A": {"W": [2.03, 2.12, 2.12, 2.12, 2.14]}, "next_atom_beyond_those_A": 3.39, "Voronoi_volume_A3": 11.7, "Bader_charge_e": -1.29}, "over_the_lowest_form_eV": {"r²SCAN": 0.0}}, {"form": "B", "O": {"height_A": 0.68, "neighbours_A": {"W": [2.11, 2.14, 2.15, 2.17, 2.17, 2.47]}, "next_atom_beyond_those_A": 3.26, "Voronoi_volume_A3": 11.1, "Bader_charge_e": -1.3}, "over_the_lowest_form_eV": {"r²SCAN": 0.41}}, {"form": "C", "O": {"height_A": 0.68, "neighbours_A": {"W": [2.11, 2.11, 2.15, 2.17, 2.17, 2.53]}, "next_atom_beyond_those_A": 3.23, "Voronoi_volume_A3": 11.1, "Bader_charge_e": -1.29}, "over_the_lowest_form_eV": {"r²SCAN": 0.41}}, {"form": "D", "O": {"height_A": 0.67, "neighbours_A": {"W": [2.1, 2.13, 2.17, 2.22, 2.26, 2.26]}, "next_atom_beyond_those_A": 3.35, "Voronoi_volume_A3": 11.0, "Bader_charge_e": -1.3}, "over_the_lowest_form_eV": {"r²SCAN": 0.49}}, {"form": "E", "O": {"height_A": 0.67, "neighbours_A": {"W": [2.09, 2.13, 2.17, 2.22, 2.24, 2.28]}, "next_atom_beyond_those_A": 3.36, "Voronoi_volume_A3": 11.0, "Bader_charge_e": -1.31}, "over_the_lowest_form_eV": {"r²SCAN": 0.5}}, {"form": "F", "O": {"height_A": 2.0, "neighbours_A": {"W": [2.08, 2.11, 2.14, 2.14, 2.21, 2.53]}, "next_atom_beyond_those_A": 3.29, "Voronoi_volume_A3": 11.0, "Bader_charge_e": -1.3}, "host_atoms_well_off_their_sites": 1, "over_the_lowest_form_eV": {"r²SCAN": 0.73}}, {"form": "G", "O": {"height_A": 2.01, "neighbours_A": {"W": [2.09, 2.1, 2.15, 2.21, 2.24, 2.32]}, "next_atom_beyond_those_A": 3.41, "Voronoi_volume_A3": 10.9, "Bader_charge_e": -1.31}, "host_atoms_well_off_their_sites": 1, "over_the_lowest_form_eV": {"r²SCAN": 0.75}}, {"form": "H", "O": {"height_A": 0.94, "neighbours_A": {"W": [1.91, 1.95, 2.04, 2.08]}, "next_atom_beyond_those_A": 2.98, "Voronoi_volume_A3": 12.1, "Bader_charge_e": -1.25}, "host_atoms_well_off_their_sites": 1, "over_the_lowest_form_eV": {"r²SCAN": 1.53}}], "lowest_form_over_the_lowest_state_of_O_here_eV": {"r²SCAN": 0.0, "PBEsol": 0.0, "RPBE": 0.0}, "main_hops": [{"hop": 1, "between_forms": ["C", "D"], "atoms_that_move_A": [["O", 1.5]], "O_at_the_top": {"height_A": 0.89, "neighbours_A": {"W": [2.0, 2.07, 2.23, 2.38]}, "next_atom_beyond_those_A": 2.58, "Voronoi_volume_A3": 12.1, "Bader_charge_e": -1.22}, "top_over_its_two_ends_eV": {"r²SCAN": [0.64, 0.56]}, "top_over_the_lowest_form_eV": {"r²SCAN": 1.05}}, {"hop": 2, "between_forms": ["B", "E"], "atoms_that_move_A": [["O", 3.03]], "O_at_the_top": {"height_A": 0.57, "neighbours_A": {"W": [2.0, 2.02, 2.03]}, "next_atom_beyond_those_A": 2.59, "Voronoi_volume_A3": 12.0, "Bader_charge_e": -1.22}, "top_over_its_two_ends_eV": {"r²SCAN": [1.06, 0.97]}, "top_over_the_lowest_form_eV": {"r²SCAN": 1.47}}, {"hop": 3, "between_forms": ["G", "F"], "atoms_that_move_A": [["O", 1.57]], "O_at_the_top": {"height_A": 2.21, "neighbours_A": {"W": [2.0, 2.01, 2.1]}, "next_atom_beyond_those_A": 2.49, "Voronoi_volume_A3": 11.9, "Bader_charge_e": -1.22}, "top_over_its_two_ends_eV": {"r²SCAN": [0.97, 0.99]}, "top_over_the_lowest_form_eV": {"r²SCAN": 1.72}}, {"hop": 4, "between_forms": ["H", "F"], "atoms_that_move_A": [["O", 1.48]], "O_at_the_top": {"height_A": 1.34, "neighbours_A": {"W": [1.99, 2.01, 2.04, 2.37, 2.41]}, "next_atom_beyond_those_A": 2.85, "Voronoi_volume_A3": 11.9, "Bader_charge_e": -1.26}, "top_over_its_two_ends_eV": {"r²SCAN": [0.27, 1.07]}, "top_over_the_lowest_form_eV": {"r²SCAN": 1.8}}, {"hop": 5, "between_forms": ["G", "H"], "atoms_that_move_A": [["O", 2.86], ["W", 0.94]], "O_at_the_top": {"height_A": 0.91, "neighbours_A": {"W": [1.96, 1.99, 2.06, 2.14]}, "next_atom_beyond_those_A": 2.58, "Voronoi_volume_A3": 11.0, "Bader_charge_e": -1.31}, "top_over_its_two_ends_eV": {"r²SCAN": [1.57, 0.79]}, "top_over_the_lowest_form_eV": {"r²SCAN": 2.32}}], "lowest_route_along_[1-10]": {"hops_in_a_repeat": 3, "repeat_A": {"[1-10]": 4.48, "[11-3]": 0.0}, "highest_hop": 5, "migration_barrier_eV": {"r²SCAN": 2.32, "PBEsol": 2.35, "RPBE": 2.15}}, "lowest_route_along_[11-3]": {"hops_in_a_repeat": 8, "repeat_A": {"[1-10]": 0.0, "[11-3]": 5.26}, "highest_hop": 2, "migration_barrier_eV": {"r²SCAN": 1.47, "PBEsol": 1.41, "RPBE": 1.31}}}], "result": {"in the perfect crystal": {"carried_in_r²SCAN_by": "O as an interstitial", "activation_energy_eV": {"r²SCAN": 0.17, "PBEsol": 0.2, "RPBE": 0.21}}, "along [1-10]": {"carried_in_r²SCAN_by": "O as an interstitial", "activation_energy_eV": {"r²SCAN": 2.32, "PBEsol": 2.35, "RPBE": 2.15}}, "along [11-3]": {"carried_in_r²SCAN_by": "O as an interstitial", "activation_energy_eV": {"r²SCAN": 1.47, "PBEsol": 1.41, "RPBE": 1.31}}, "segregation_energy_eV_negative_if_bound": {"r²SCAN": -3.42, "PBEsol": -3.3, "RPBE": -3.14}, "easiest_top_over_the_lowest_state_in_the_perfect_crystal_eV": {"r²SCAN": -1.95, "PBEsol": -1.89, "RPBE": -1.83}, "easiest_direction_less_the_perfect_crystal_eV": {"r²SCAN": 1.3, "PBEsol": 1.2, "RPBE": 1.1}, "agreement": "The methods agree on the sign. In r²SCAN, PBEsol and RPBE the activation energy is higher along the boundary. They span 0.20 eV, or 15% of the largest.", "with_the_segregation_energy_counted": {"about": "That difference plus the segregation energy is the change in the activation energy of the flux of O, while it's dilute and in equilibrium with the perfect crystal. A strongly bound one soon fills its sites, and then gains less.", "easiest_direction_less_the_perfect_crystal_eV": {"r²SCAN": -2.12, "PBEsol": -2.1, "RPBE": -2.04}, "agreement": "The methods agree on the sign. In r²SCAN, PBEsol and RPBE that flux has a lower activation energy along the boundary. They span 0.08 eV, or 4% of the largest."}, "log10_rates": {"about": "The common logarithm of (kT/h) exp(−E/kT), per second, with that activation energy as E. The prefactor is assumed, and entropies and correlation are left out, so it may be off by a few powers of ten.", "at_100_C": {"easiest direction": {"r²SCAN": -7.0, "PBEsol": -6.2, "RPBE": -4.8, "spread": 2.2}, "perfect crystal": {"r²SCAN": 10.6, "PBEsol": 10.2, "RPBE": 10.1, "spread": 0.5}}, "at_400_C": {"easiest direction": {"r²SCAN": 2.1, "PBEsol": 2.6, "RPBE": 3.3, "spread": 1.2}, "perfect crystal": {"r²SCAN": 11.9, "PBEsol": 11.6, "RPBE": 11.6, "spread": 0.3}}}}, "structures": {"of": "O as an interstitial, at the boundary, relaxed in r²SCAN", "cell_A": [[8.9633, 5.2552, 0.0], [-8.9633, 5.2552, 0.0], [0.0, 0.0, 26.1958]], "boundary_at_z_A": 13.1, "symbols": "W W W W W W W W W W W W W W W W W W W W W W W W W W W W W W W W W W W W W W W W W W W W W W W W W W W W W W W W W W W W W W W W W W W W W W W W W W W W W W W W W W W W W W W W W W W W W W W W W W W W W W W W W W W W W W W W W W W W W W W W W W W W W W W W W W W W W W W W W W W W W W W W W W W W W W W W O", "lowest_form_A": [[-4.38, 6.34, 0.64], [-2.14, 10.18, 1.0], [-4.33, 8.73, 1.9], [-0.15, 6.1, 24.29], [-2.34, 7.55, 25.2], [-0.1, 8.97, 25.56], [0.1, 1.09, 0.64], [2.34, 4.92, 1.0], [0.15, 3.47, 1.9], [4.33, 0.84, 24.29], [2.14, 2.29, 25.2], [4.38, 3.71, 25.56], [0.1, 6.34, 0.64], [2.34, 10.18, 1.0], [0.15, 8.73, 1.9], [4.33, 6.1, 24.29], [2.14, 7.55, 25.2], [4.38, 8.97, 25.56], [4.59, 6.34, 0.64], [6.82, 10.18, 1.0], [4.64, 8.73, 1.9], [8.81, 6.1, 24.29], [6.62, 7.55, 25.2], [8.86, 8.97, 25.56], [-2.1, 7.29, 2.47], [-4.36, 5.86, 3.19], [-2.11, 9.68, 3.82], [-4.36, 8.25, 4.53], [-2.12, 6.82, 5.18], [-4.37, 5.38, 5.86], [-2.13, 9.21, 6.54], [-4.38, 7.78, 7.21], [-2.14, 6.34, 7.89], [-4.39, 10.16, 8.54], [-2.15, 8.74, 9.25], [-4.4, 7.31, 9.87], [-2.16, 5.86, 10.57], [-4.41, 9.68, 11.18], [-2.19, 8.25, 11.98], [-4.45, 6.8, 12.44], [-0.08, 9.39, 13.73], [-2.27, 6.1, 13.87], [-0.05, 7.01, 15.05], [-2.34, 8.45, 15.6], [-0.09, 9.88, 16.31], [-2.35, 6.07, 16.96], [-0.1, 7.51, 17.66], [-2.35, 8.94, 18.31], [-0.12, 10.37, 18.98], [-2.36, 6.56, 19.66], [-0.13, 7.99, 20.34], [-2.37, 9.42, 21.02], [-0.13, 5.61, 21.67], [-2.38, 7.04, 22.38], [-0.13, 8.47, 23.01], [-2.38, 9.91, 23.73], [2.38, 2.04, 2.46], [0.12, 0.6, 3.19], [2.37, 4.42, 3.82], [0.12, 3.0, 4.53], [2.36, 1.56, 5.18], [0.12, 0.13, 5.86], [2.35, 3.95, 6.54], [0.1, 2.52, 7.21], [2.34, 1.09, 7.89], [0.1, 4.91, 8.54], [2.33, 3.48, 9.26], [0.09, 2.05, 9.89], [2.31, 0.62, 10.6], [0.1, 4.45, 11.2], [2.27, 2.99, 12.09], [0.03, 1.56, 12.46], [4.42, 4.14, 13.73], [2.21, 0.27, 14.06], [4.35, 1.76, 15.02], [2.13, 3.2, 15.56], [4.37, 4.63, 16.3], [2.13, 0.82, 16.94], [4.37, 2.25, 17.65], [2.13, 3.68, 18.3], [4.37, 5.12, 18.98], [2.12, 1.3, 19.66], [4.36, 2.74, 20.34], [2.12, 4.17, 21.02], [4.35, 0.36, 21.67], [2.1, 1.78, 22.38], [4.35, 3.22, 23.01], [2.1, 4.66, 23.73], [2.38, 7.29, 2.46], [0.12, 5.86, 3.19], [2.37, 9.68, 3.81], [0.12, 8.25, 4.53], [2.36, 6.82, 5.18], [0.12, 5.38, 5.86], [2.35, 9.21, 6.54], [0.1, 7.78, 7.22], [2.34, 6.34, 7.89], [0.1, 10.16, 8.54], [2.33, 8.74, 9.25], [0.09, 7.31, 9.89], [2.32, 5.88, 10.62], [0.1, 9.7, 11.19], [2.31, 8.26, 12.08], [0.05, 6.82, 12.47], [4.54, 9.37, 13.76], [2.14, 5.54, 14.07], [4.37, 6.99, 15.01], [2.17, 8.46, 15.56], [4.38, 9.91, 16.33], [2.15, 6.07, 16.94], [4.37, 7.5, 17.66], [2.13, 8.94, 18.3], [4.36, 10.38, 18.99], [2.12, 6.56, 19.66], [4.36, 7.99, 20.34], [2.12, 9.43, 21.02], [4.35, 5.61, 21.66], [2.1, 7.04, 22.38], [4.35, 8.48, 23.01], [2.1, 9.91, 23.73], [6.86, 7.29, 2.47], [4.6, 5.86, 3.19], [6.86, 9.68, 3.82], [4.6, 8.25, 4.53], [6.84, 6.82, 5.18], [4.6, 5.38, 5.86], [6.83, 9.21, 6.53], [4.58, 7.78, 7.21], [6.82, 6.34, 7.88], [4.57, 10.16, 8.53], [6.81, 8.74, 9.24], [4.56, 7.3, 9.88], [6.8, 5.87, 10.58], [4.53, 9.7, 11.16], [6.76, 8.24, 11.93], [4.53, 6.8, 12.44], [8.8, 9.36, 13.77], [6.65, 5.59, 14.12], [8.88, 6.97, 15.04], [6.63, 8.43, 15.67], [8.87, 9.91, 16.34], [6.62, 6.07, 16.95], [8.86, 7.5, 17.66], [6.61, 8.94, 18.32], [8.85, 10.38, 18.99], [6.6, 6.56, 19.66], [8.84, 7.99, 20.34], [6.6, 9.43, 21.02], [8.83, 5.61, 21.66], [6.59, 7.04, 22.38], [8.84, 8.48, 23.01], [6.58, 9.91, 23.74], [-2.28, 4.07, 13.75]], "top_of_the_easiest_route_A": [[-4.38, 6.34, 0.64], [-2.14, 10.18, 1.0], [-4.33, 8.73, 1.9], [-0.15, 6.1, 24.29], [-2.34, 7.55, 25.2], [-0.1, 8.97, 25.56], [0.1, 1.09, 0.64], [2.34, 4.92, 1.0], [0.15, 3.47, 1.9], [4.33, 0.84, 24.29], [2.14, 2.29, 25.2], [4.38, 3.71, 25.56], [0.1, 6.34, 0.64], [2.34, 10.18, 1.0], [0.15, 8.73, 1.9], [4.33, 6.1, 24.29], [2.14, 7.55, 25.2], [4.38, 8.97, 25.56], [4.59, 6.34, 0.64], [6.82, 10.18, 1.0], [4.64, 8.73, 1.9], [8.81, 6.1, 24.29], [6.62, 7.55, 25.2], [8.86, 8.97, 25.56], [-2.1, 7.29, 2.46], [-4.35, 5.85, 3.19], [-2.1, 9.67, 3.82], [-4.34, 8.24, 4.53], [-2.11, 6.8, 5.18], [-4.34, 5.37, 5.86], [-2.11, 9.19, 6.54], [-4.35, 7.76, 7.21], [-2.11, 6.32, 7.89], [-4.35, 10.14, 8.54], [-2.11, 8.72, 9.26], [-4.34, 7.28, 9.87], [-2.13, 5.84, 10.62], [-4.35, 9.66, 11.19], [-2.16, 8.21, 12.09], [-4.43, 6.81, 12.46], [-0.11, 9.42, 13.73], [-2.38, 5.63, 14.13], [-0.15, 7.05, 15.0], [-2.38, 8.49, 15.59], [-0.13, 9.91, 16.3], [-2.38, 6.1, 16.95], [-0.14, 7.52, 17.65], [-2.38, 8.96, 18.31], [-0.14, 10.39, 18.98], [-2.38, 6.57, 19.66], [-0.14, 8.0, 20.34], [-2.38, 9.44, 21.02], [-0.15, 5.62, 21.66], [-2.39, 7.04, 22.38], [-0.14, 8.48, 23.01], [-2.39, 9.92, 23.73], [2.38, 2.03, 2.46], [0.13, 0.59, 3.19], [2.38, 4.42, 3.81], [0.14, 2.99, 4.53], [2.38, 1.55, 5.18], [0.14, 0.11, 5.86], [2.37, 3.94, 6.52], [0.13, 2.5, 7.2], [2.37, 1.06, 7.88], [0.12, 4.89, 8.52], [2.37, 3.46, 9.2], [0.11, 2.02, 9.87], [2.36, 0.58, 10.58], [0.09, 4.4, 11.11], [2.38, 2.93, 11.85], [0.09, 1.53, 12.44], [4.36, 4.17, 13.76], [2.15, 0.29, 14.14], [4.37, 1.76, 15.03], [2.12, 3.21, 15.64], [4.35, 4.65, 16.32], [2.1, 0.84, 16.94], [4.34, 2.27, 17.66], [2.1, 3.71, 18.34], [4.34, 5.14, 18.99], [2.1, 1.31, 19.67], [4.34, 2.75, 20.34], [2.1, 4.18, 21.02], [4.34, 0.36, 21.66], [2.1, 1.79, 22.38], [4.34, 3.22, 23.01], [2.1, 4.66, 23.74], [2.38, 7.29, 2.46], [0.13, 5.85, 3.19], [2.38, 9.67, 3.82], [0.14, 8.24, 4.53], [2.38, 6.81, 5.18], [0.14, 5.37, 5.85], [2.37, 9.19, 6.54], [0.13, 7.76, 7.21], [2.37, 6.32, 7.89], [0.12, 10.14, 8.54], [2.37, 8.7, 9.26], [0.11, 7.28, 9.88], [2.36, 5.84, 10.61], [0.13, 9.65, 11.19], [2.31, 8.2, 12.08], [0.08, 6.74, 12.44], [4.39, 9.42, 13.74], [2.17, 5.72, 14.23], [4.35, 7.05, 15.02], [2.11, 8.49, 15.58], [4.35, 9.91, 16.32], [2.1, 6.09, 16.95], [4.35, 7.52, 17.66], [2.1, 8.96, 18.31], [4.34, 10.39, 18.99], [2.1, 6.58, 19.66], [4.34, 8.0, 20.34], [2.1, 9.44, 21.02], [4.34, 5.62, 21.66], [2.1, 7.04, 22.38], [4.34, 8.48, 23.01], [2.1, 9.92, 23.73], [6.86, 7.28, 2.46], [4.61, 5.85, 3.19], [6.86, 9.67, 3.82], [4.62, 8.24, 4.53], [6.86, 6.8, 5.18], [4.62, 5.37, 5.86], [6.85, 9.19, 6.54], [4.61, 7.76, 7.22], [6.85, 6.32, 7.89], [4.61, 10.14, 8.54], [6.83, 8.71, 9.26], [4.6, 7.28, 9.9], [6.85, 5.85, 10.63], [4.6, 9.66, 11.19], [6.8, 8.22, 12.1], [4.55, 6.8, 12.47], [8.83, 9.47, 13.73], [6.59, 5.56, 14.1], [8.78, 7.0, 15.02], [6.6, 8.48, 15.58], [8.81, 9.93, 16.32], [6.59, 6.1, 16.94], [8.83, 7.53, 17.66], [6.58, 8.96, 18.31], [8.82, 10.4, 18.99], [6.58, 6.57, 19.66], [8.81, 8.0, 20.34], [6.58, 9.44, 21.02], [8.82, 5.62, 21.66], [6.58, 7.04, 22.38], [8.83, 8.48, 23.01], [6.58, 9.91, 23.73], [1.62, 3.22, 13.67]]}, "run_times": ["search for forms and paths on the learned potential PET-MAD, 23 runs (128 to 153 atoms): 2 to 1,319 s each on 8 vCPUs (AMD EPYC, Intel Xeon).", "search for forms and paths on the learned potential PET-MAD (153 atoms): 5,990 s on 16 vCPUs (AMD EPYC).", "force constants on the learned potential PET-MAD, from which DFT's optimiser starts, 14 runs (152 to 153 atoms): 37 to 236 s each on 8 vCPUs (AMD EPYC, Intel Xeon).", "r²SCAN relaxations of forms, paths and saddles in the DFT code, 20 runs (152 to 153 atoms): 16 to 320 s each on one H100.", "r²SCAN single point, with a search for lower electronic states, in the DFT code, 19 runs (128 to 153 atoms): 40 to 58 s each on one H100.", "PBEsol stresses of the perfect crystal, for its lattice, in the DFT code (1 atoms): 4 s on 16 vCPUs (AMD EPYC).", "PBEsol single point, with a search for lower electronic states, in the DFT code, 8 runs (128 to 153 atoms): 16 to 36 s each on one H100.", "RPBE stresses of the perfect crystal, for its lattice, in the DFT code (1 atoms): 5 s on 16 vCPUs (AMD EPYC).", "RPBE single point, with a search for lower electronic states, in the DFT code, 8 runs (128 to 153 atoms): 16 to 31 s each on one H100.", "r²SCAN relaxations of forms, paths and saddles in the DFT code, 14 runs (128 to 129 atoms): 127 to 3,894 s each on 8 vCPUs (AMD EPYC, AMD EPYC 9755, Intel Xeon).", "r²SCAN single point, with a search for lower electronic states, in the DFT code (128 atoms): 533 s on 16 vCPUs (AMD EPYC).", "PBEsol single point, with a search for lower electronic states, in the DFT code (128 atoms): 125 s on 16 vCPUs (AMD EPYC).", "RPBE single point, with a search for lower electronic states, in the DFT code (128 atoms): 130 s on 16 vCPUs (AMD EPYC)."]}